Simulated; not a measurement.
{"formula": "Ba(AsF6)2", "space_group": "P1", "property": "electronic permittivity and Born charges", "method": {"name": "HSE06 perturbation theory, with the ions held, on the structure from r²SCAN+rVV10", "program": "dft", "known_error": "In our tests of HSE06 on 19 crystals without moments, the electronic permittivity was typically 2% from the measured one, and at worst 35% too low."}, "notes": ["The indices and the reflectance, at normal incidence, hold well below the gap and above the vibrations, and the polarisability is by Clausius and Mossotti's relation. A single permittivity is a mean over directions, and the single index and the reflectance follow from the mean electronic permittivity. The principal indices are listed lowest first, and the birefringence is their spread.", "Tensors have x along a and y in the plane of a and b, and a Born tensor is that of the atom at its site's listed position, with a row for each direction of the field. An element's sites are numbered in the structure's order.", "The structure's stability wasn't tested in HSE06.", "The remaining notes are on the crystal's structure and ground state.", "The gap of a halide in r²SCAN+rVV10 is typically 25 to 35% too narrow, by our tests."], "caution": "The crystal's structure or ground state is in some doubt; see the notes after the results.", "values": {"electronic_permittivity": 2.0, "refractive_index": 1.42, "principal_refractive_indices": [1.41, 1.415, 1.422], "birefringence": 0.012, "reflectance_below_the_gap": 0.03, "electronic_polarisability_Å3_per_formula_unit": 12.6, "electronic_permittivity_tensor": [[2.0, 0, 0.01], [0, 2.02, 0], [0.01, 0, 2.0]], "born_charges_e": [{"site": "Ba", "mean": 2.59, "tensor": [[2.55, 0, 0.07], [0, 2.8, 0], [0.01, 0, 2.42]]}, {"site": "As1", "mean": 3.88, "tensor": [[3.81, 0.01, -0.04], [0.11, 3.87, -0.02], [0, 0.07, 3.97]]}, {"site": "As2", "mean": 3.88, "tensor": [[3.83, 0.02, -0.02], [-0.09, 3.85, -0.02], [0.02, -0.11, 3.96]]}, {"site": "F1", "mean": -0.99, "tensor": [[-0.82, 0.1, -0.23], [0.11, -1.05, -0.2], [-0.21, -0.16, -1.1]]}, {"site": "F2", "mean": -0.99, "tensor": [[-1.04, 0.23, 0.22], [0.21, -1.0, -0.36], [0.19, -0.34, -0.93]]}, {"site": "F3", "mean": -0.74, "tensor": [[-0.63, 0.13, 0.08], [0.13, -0.87, -0.14], [0.11, -0.19, -0.72]]}, {"site": "F4", "mean": -0.74, "tensor": [[-0.62, -0.14, 0.09], [-0.14, -0.88, 0.14], [0.11, 0.19, -0.73]]}, {"site": "F5", "mean": -0.85, "tensor": [[-1.02, 0.31, -0.06], [0.31, -0.79, 0.09], [-0.06, 0.09, -0.74]]}, {"site": "F6", "mean": -0.86, "tensor": [[-1.01, -0.32, -0.07], [-0.31, -0.8, -0.08], [-0.05, -0.07, -0.76]]}, {"site": "F7", "mean": -0.99, "tensor": [[-0.82, -0.09, -0.23], [-0.1, -1.04, 0.2], [-0.21, 0.17, -1.09]]}, {"site": "F8", "mean": -0.99, "tensor": [[-1.03, -0.22, 0.21], [-0.21, -1.02, 0.37], [0.18, 0.34, -0.92]]}, {"site": "F9", "mean": -0.87, "tensor": [[-0.96, 0.2, 0.14], [0.22, -0.92, -0.22], [0.14, -0.2, -0.75]]}, {"site": "F10", "mean": -0.73, "tensor": [[-0.65, -0.1, -0.16], [-0.07, -0.61, -0.13], [-0.19, -0.14, -0.94]]}, {"site": "F11", "mean": -0.74, "tensor": [[-0.65, 0.1, -0.15], [0.08, -0.61, 0.15], [-0.18, 0.16, -0.94]]}, {"site": "F12", "mean": -0.87, "tensor": [[-0.94, -0.22, 0.14], [-0.23, -0.94, 0.23], [0.14, 0.21, -0.74]]}]}, "structure": {"cell": {"a": 4.907, "b": 5.307, "c": 9.508, "alpha": 89.7, "beta": 104.37, "gamma": 117.48}, "sites": [["Ba", "1a", 0, 0, 0], ["As", "1a", 0.2495, 0.5433, 0.7354], ["As", "1a", 0.3627, 0.6747, 0.2629], ["F", "1a", 0.0426, 0.512, 0.0935], ["F", "1a", 0.3313, 0.8524, 0.8504], ["F", "1a", 0.1953, 0.2412, 0.6461], ["F", "1a", 0.1375, 0.4071, 0.348], ["F", "1a", 0.1862, 0.8836, 0.2862], ["F", "1a", 0.6294, 0.7476, 0.7139], ["F", "1a", 0.4489, 0.4612, 0.9035], ["F", "1a", 0.562, -0.0669, 0.1511], ["F", "1a", 0.5146, 0.4653, 0.2059], ["F", "1a", 0.676, 0.8453, 0.4116], ["F", "1a", 1.0668, 0.6446, 0.5895], ["F", "1a", 0.9018, 0.3549, 0.7907]], "relaxed_in": "r²SCAN+rVV10", "starting_structure": "a guess, made by putting other elements into another crystal's structure, and relaxing or resizing it with learned potentials"}, "ground_state": {"method": "r²SCAN+rVV10", "program": "dft", "energy_above_hull_meV_per_atom": 0, "magnetic_order": "none"}, "notes_on_the_results": {"notes": ["Light that passes straight through the layers has indices of 1.413 and 1.422, which differ by 0.009.", "The remaining notes are on the crystal's structure and ground state.", "The crystal's relaxation moved far from the starting structure."]}, "run_times": {"this_property": ["HSE06 single point (15 atoms, 12 k-points): 11 s on 16 vCPUs (AMD EPYC).", "HSE06 DFPT permittivity and Born charges with their ground state (15 atoms, 12 k-points, further k-points of its own for the field's response): 2.0 min on 16 vCPUs (Intel Xeon).", "Together these used 35 vCPU-minutes."]}}